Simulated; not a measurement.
{"formula": "LaMg3Sb3", "space_group": "R-3", "property": "infrared spectrum", "method": {"name": "r²SCAN+rVV10, from the harmonic vibrations at Γ and the Born charges, with the response to a field in r²SCAN", "program": "dft", "known_error": "In our tests of r²SCAN on 200 measured infrared and Raman lines of 41 crystals, half of the frequencies were within 1.6% and nine in ten within 7%, soft ones worst, but no intensity was compared with a measurement."}, "notes": ["By symmetry, the optical modes are 7Ag + 7Eg, seen in Raman spectra alone; and 6Au + 6Eu, seen in infrared spectra alone.", "Only a few kinds of bond are examined in naming a mode's motion, so it may also stretch others.", "The lines are at their harmonic, transverse frequencies. Stability away from Γ wasn't calculated. Intensities are areas, averaged over directions and for a mole of the formula as it's written. A relative one has the largest as 100, and is null where symmetry forbids the line. Brackets give the direction of the field that is absorbed. Only the main shares of the kinetic energy are given.", "The values leave out spin–orbit coupling.", "The remaining notes are on the crystal's structure and ground state.", "Without spin–orbit coupling, a narrow gap in r²SCAN+rVV10 of a compound of Sb, Te, Hg or Tl can be too wide as well as too narrow.", "With spin–orbit coupling a gap in r²SCAN+rVV10 is usually too narrow, so it needn't be nearer the real one than the gap without."], "values": {"infrared_active_lines": 12, "strongest_line_cm-1": 224, "its_intensity_km_per_mol": 977, "total_intensity_km_per_mol": 2462, "highest_polar_longitudinal_frequency_cm-1": 266, "lines": [{"frequency_cm-1": 63, "symmetry": "Eg", "relative_intensity": null, "raman_active": true, "kinetic_energy": "Sb 83%"}, {"frequency_cm-1": 67, "symmetry": "Ag", "relative_intensity": null, "raman_active": true, "kinetic_energy": "Sb 74%"}, {"frequency_cm-1": 78, "symmetry": "Eu (⊥ c)", "relative_intensity": 5, "raman_active": false, "kinetic_energy": "Sb 69%, La 25%"}, {"frequency_cm-1": 79, "symmetry": "Ag", "relative_intensity": null, "raman_active": true, "kinetic_energy": "La 76%, Sb 22%"}, {"frequency_cm-1": 80, "symmetry": "Au (∥ c)", "relative_intensity": 1, "raman_active": false, "kinetic_energy": "Sb 81%"}, {"frequency_cm-1": 81, "symmetry": "Eg", "relative_intensity": null, "raman_active": true, "kinetic_energy": "Sb 63%, La 29%"}, {"frequency_cm-1": 98, "symmetry": "Eg", "relative_intensity": null, "raman_active": true, "kinetic_energy": "Sb 59%, La 35%"}, {"frequency_cm-1": 106, "symmetry": "Eu (⊥ c)", "relative_intensity": 14, "raman_active": false, "kinetic_energy": "Sb 57%, La 36%"}, {"frequency_cm-1": 110, "symmetry": "Au (∥ c)", "relative_intensity": 10, "raman_active": false, "kinetic_energy": "Sb 68%, La 18%"}, {"frequency_cm-1": 120, "symmetry": "Ag", "relative_intensity": null, "raman_active": true, "kinetic_energy": "Sb 77%"}, {"frequency_cm-1": 121, "symmetry": "Au (∥ c)", "relative_intensity": 34, "raman_active": false, "kinetic_energy": "Sb 50%, La 44%"}, {"frequency_cm-1": 125, "symmetry": "Eu (⊥ c)", "relative_intensity": 9, "raman_active": false, "kinetic_energy": "Sb 82%"}, {"frequency_cm-1": 129, "symmetry": "Ag", "relative_intensity": null, "raman_active": true, "kinetic_energy": "Sb 96%"}, {"frequency_cm-1": 136, "symmetry": "Eg", "relative_intensity": null, "raman_active": true, "kinetic_energy": "Sb 71%, La 25%"}, {"frequency_cm-1": 186, "symmetry": "Eg", "relative_intensity": null, "raman_active": true, "kinetic_energy": "Mg 91%", "motion": "stretches Mg–Sb"}, {"frequency_cm-1": 196, "symmetry": "Eu (⊥ c)", "relative_intensity": 4, "raman_active": false, "kinetic_energy": "Mg 93%", "motion": "stretches Mg–Sb"}, {"frequency_cm-1": 209, "symmetry": "Ag", "relative_intensity": null, "raman_active": true, "kinetic_energy": "Mg 90%", "motion": "stretches Mg–Sb"}, {"frequency_cm-1": 212, "symmetry": "Au (∥ c)", "relative_intensity": 12, "raman_active": false, "kinetic_energy": "Mg 81%, Sb 19%", "motion": "stretches Mg–Sb"}, {"frequency_cm-1": 217, "symmetry": "Ag", "relative_intensity": null, "raman_active": true, "kinetic_energy": "Mg 88%", "motion": "stretches Mg–Sb"}, {"frequency_cm-1": 224, "symmetry": "Eu (⊥ c)", "relative_intensity": 100, "raman_active": false, "kinetic_energy": "Mg 83%, Sb 17%", "motion": "stretches Mg–Sb"}, {"frequency_cm-1": 233, "symmetry": "Au (∥ c)", "relative_intensity": 35, "raman_active": false, "kinetic_energy": "Mg 86%", "motion": "stretches Mg–Sb"}, {"frequency_cm-1": 239, "symmetry": "Eg", "relative_intensity": null, "raman_active": true, "kinetic_energy": "Mg 88%", "motion": "stretches Mg–Sb"}, {"frequency_cm-1": 244, "symmetry": "Au (∥ c)", "relative_intensity": 2, "raman_active": false, "kinetic_energy": "Mg 89%", "motion": "stretches Mg–Sb"}, {"frequency_cm-1": 244, "symmetry": "Ag", "relative_intensity": null, "raman_active": true, "kinetic_energy": "Mg 90%", "motion": "stretches Mg–Sb"}, {"frequency_cm-1": 251, "symmetry": "Eu (⊥ c)", "relative_intensity": 25, "raman_active": false, "kinetic_energy": "Mg 95%", "motion": "stretches Mg–Sb"}, {"frequency_cm-1": 265, "symmetry": "Eg", "relative_intensity": null, "raman_active": true, "kinetic_energy": "Mg 94%", "motion": "stretches Mg–Sb"}]}, "structure": {"cell": {"a": 8.122, "c": 22.649}, "sites": [["La", "6c", 0, 0, 0.1662], ["Mg", "18f", 0.0041, 0.3263, 0.6221], ["Sb", "18f", 0.0027, 0.3416, 0.4174]], "relaxed_in": "r²SCAN+rVV10", "starting_structure": "a calculated one from the Alexandria database"}, "ground_state": {"method": "r²SCAN+rVV10", "program": "dft", "energy_above_hull_meV_per_atom": 0, "magnetic_order": "none"}, "notes_on_the_results": {"notes": ["The Born charges, as means over directions and each element's atoms, are 4.20 for La, 1.84 for Mg and −3.24 for Sb. A line's dipole needn't follow from the mean Born charges, since their principal values run from 1.36 to 2.28 for Mg and from −4.03 to −2.02 for Sb."]}, "run_times": {"this_property": ["r²SCAN+rVV10 finite-difference Γ-point phonons with their ground state (14 atoms, 50 k-points): 2.5 min on 16 vCPUs (Intel Xeon).", "r²SCAN DFPT permittivity and Born charges with their ground state (14 atoms, 50 k-points, 5×5×5 k-mesh for the density and further k-points of its own for the field's response): 1.7 min on 16 vCPUs (AMD EPYC).", "Together these used 67 vCPU-minutes."]}}